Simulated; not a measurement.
{"formula": "HgGa4P4Se", "space_group": "R3m", "property": "electronic permittivity and Born charges", "method": {"name": "HSE06 perturbation theory, with the ions held, on the structure from r²SCAN", "program": "dft", "known_error": "In our tests of HSE06 on 19 crystals without moments, the electronic permittivity was typically 2% from the measured one, and at worst 35% too low."}, "notes": ["Those differ slightly, which adds to the error of any difference between the runs, and can by itself fail a check.", "The structure's stability wasn't tested in HSE06.", "The values leave out spin–orbit coupling.", "The remaining notes are on the crystal's structure and ground state.", "With spin–orbit coupling a gap in r²SCAN is usually too narrow, so it needn't be nearer the real one than the gap without."], "caution": "Some of these results are doubtful; see the notes after them.", "structure": {"cell": {"a": 3.904, "c": 49.27}, "sites": [["Hg", "3a", 0, 0, 0], ["Ga", "3a", 0, 0, 0.1919], ["Ga", "3a", 0, 0, 0.398], ["Ga", "3a", 0, 0, 0.5885], ["Ga", "3a", 0, 0, 0.795], ["P", "3a", 0, 0, 0.0494], ["P", "3a", 0, 0, 0.2399], ["P", "3a", 0, 0, 0.4461], ["P", "3a", 0, 0, 0.843], ["Se", "3a", 0, 0, 0.6374]], "relaxed_in": "r²SCAN", "starting_structure": "a calculated one, made by putting other elements into a structure from the Materials Project or the Crystallography Open Database and relaxing it with the learned potential PET-OMat"}, "values": {"electronic_permittivity": null, "refractive_index": null, "principal_refractive_indices": null, "birefringence": null, "reflectance_below_the_gap": null, "electronic_polarisability_Å3_per_formula_unit": null, "electronic_permittivity_tensor": null, "born_charges_e": null}, "ground_state": {"method": "r²SCAN", "program": "dft", "energy_above_hull_meV_per_atom": 29, "magnetic_order": "none"}, "notes_on_the_results": {"notes": ["The numbers that follow are only as calculated, and are too unsure to count as results. The response to a field didn't converge with the k-points of our usual mesh, and a run on a finer one gave no result.", "Electronic permittivity ε∞, with the ions held: 8.69 in the plane of a and b and 9.06 along c, with a mean of 8.81. Well below the gap and above the vibrations, the mean gives a refractive index of 2.969, and the birefringence is 0.063, with the higher index for a field along c.", "Born charges in e, as means over directions, with their range over an element's sites: Hg +2.32, Ga +2.23 to +2.43, P −2.30 to −2.02, Se −2.60.", "Where the gap without exact exchange is narrow or closed, as it is here, HSE06's electronic permittivity can be far off.", "The remaining notes are on the crystal's structure and ground state.", "Without spin–orbit coupling, a narrow gap in r²SCAN of a compound of Sb, Te, Hg or Tl can be too wide as well as too narrow."]}, "run_times": {"this_property": ["HSE06 single point (10 atoms, 49 k-points): 27 s on 16 vCPUs (AMD EPYC).", "HSE06 DFPT permittivity and Born charges with their ground state (10 atoms, 49 k-points): 10 min on 32 vCPUs (AMD EPYC).", "r²SCAN DFPT permittivity and Born charges with their ground state (10 atoms, 49 k-points): 2.4 min on 4 vCPUs (AMD EPYC).", "r²SCAN DFPT permittivity and Born charges with their ground state (10 atoms, 128 k-points, 1,024-point k-mesh for the density and further k-points of its own for the field's response): 1.9 min on 16 vCPUs (AMD EPYC).", "HSE06 DFPT permittivity and Born charges with their ground state, unfinished (10 atoms, 196 k-points): 10 h on 32 vCPUs (AMD EPYC).", "Together these used 326 vCPU-hours."]}}